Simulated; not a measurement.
{"material": "amorphous Ge₀.₉Sc₀.₁O₁.₄₂N₀.₃₅ on 4H-SiC", "family": "amorphous insulators on GaN and silicon carbide", "design": {"channel": "4H-SiC", "host": "Ge", "guest": "Sc", "share": 0.1, "nitrogen": 0.2}, "what": "one cell of amorphous Ge₀.₉Sc₀.₁O₁.₄₂N₀.₃₅", "formula": "Sc4Ge36N14O57", "method": "Quenched from the melt with the learned potential PET-MAD, which also gave the vibrations, and relaxed with its cell in r²SCAN (our DFT code). The gap with vibrations is from one snapshot, so its difference from the gap at rest is noisy. A gap is at Γ. It passes over one filled level for every 20 anions, and up to as many empty ones that are spread over fewer than ten atoms. The optical permittivity is from r²SCAN in VASP.", "check_against_measurements": {"summary": "Barriers for holes were compared with 18 photoemission values from three groups, mostly of simple oxides on GaN. A change of insulator within one group's values was 0.63 eV off, against 1.03 eV for predicting no change, but among the metal oxides alone it was hardly better than predicting no change. Barriers for electrons failed the same check (1.6 eV off, no better than no change), and oxynitrides, the interface's own dipole and the other properties are unchecked.", "properties": {"barrier for holes": {"bar": "missed, with an error in a change of 0.63 eV, where 0.5 was allowed and predicting no change gives 1.03", "least_change_taken_as_resolved": "0.65 eV"}}, "failed": {"barrier for electrons": "an error in a change of 1.63 eV, against a bar of 0.50 and 1.60 for predicting no change"}}, "known_limit": "Against 12 measured cases on GaN and SiC, ten of this method's conduction edges were within about 0.8 eV, as often high as low. MgO's was about 3 eV too low, and that of an oxide of Al and Ti 1.5 eV too high. So a change in the barrier for electrons between insulators was no better than predicting none.", "caveats": ["By our own rule, a cell is partly crystallised if its cations' strongest Bragg peak is over half a perfect crystal's. Glassy ones have 0.15 to 0.4 of it, and some lie between.", "The hybrid's gaps of these glasses can miss those of real films by about 2 eV either way. Silica's is 9.9 eV against a measured 8.9 (Afanas'ev and Stesmans, 2000), and MgO's barriers on GaN are 2.3 eV for holes and 0.1 for electrons, against a measured 1.2 and 2.8 (Supardan and colleagues, 2019)."], "quench_ps": 15.0, "partly_crystallised": false, "density_g_cm3": 3.86, "optical_permittivity_zz": 3.158, "gap_ev": {"r2scan": 2.97, "hse06": 4.015, "dielectric_dependent_pbe0": 5.397, "dielectric_dependent_pbe0_with_vibrations": 5.093}, "cations": {"Ge": {"anions_around": 4.028, "median_bond_angstrom": 1.775}, "Sc": {"anions_around": 5.25, "median_bond_angstrom": 2.159}}, "largest_force_left_ev_angstrom": 0.028, "structure_from_learned_potential": {"lattice_angstrom": [[11.957, 0.0, 0.0], [0.0, 11.957, 0.0], [0.0, 0.0, 11.957]], "sites_fractional": [["O", 0.1688, 0.6347, 0.4194], ["O", 0.9814, 0.7443, 0.2892], ["O", 0.8961, 0.8489, 0.7022], ["Ge", 0.4613, 0.1929, 0.3251], ["O", 0.6245, 0.4317, 0.8153], ["Ge", 0.4199, 0.2727, 0.0726], ["Ge", 0.0767, 0.6361, 0.5358], ["O", 0.7724, 0.8057, 0.3658], ["Sc", 0.4659, 0.3111, 0.6294], ["O", 0.7804, 0.7234, 0.8822], ["O", 0.5152, 0.6275, 0.1641], ["O", 0.1802, 0.6649, 0.9632], ["N", 0.6229, 0.7451, 0.5533], ["N", 0.312, 0.2302, 0.3444], ["O", 0.7561, 0.4088, 0.4402], ["Ge", 0.9627, 0.3647, 0.9466], ["Ge", 0.2153, 0.7418, 0.6979], ["Ge", 0.6202, 0.1197, 0.5439], ["O", 0.7246, 0.0601, 0.4533], ["Ge", 0.4549, 0.6919, 0.801], ["O", 0.994, 0.637, 0.0596], ["Ge", 0.5828, 0.8636, 0.6476], ["Ge", 0.6378, 0.7652, 0.4019], ["Ge", 0.6651, 0.8143, 0.8986], ["O", 0.6123, 0.7824, 0.0309], ["N", 0.8068, 0.1416, 0.8055], ["O", 0.0323, 0.2319, 0.9215], ["O", 0.4684, 0.5977, 0.6886], ["Ge", 0.9627, 0.9129, 0.064], ["O", 0.5638, 0.4215, 0.2909], ["N", 0.5594, 0.2399, 0.4347], ["O", 0.3043, 0.3459, 0.1255], ["Ge", 0.5552, 0.4835, 0.935], ["O", 0.8965, 0.2149, 0.5655], ["N", 0.3417, 0.0349, 0.7697], ["O", 0.6707, 0.238, 0.621], ["Ge", 0.8457, 0.762, 0.2449], ["N", 0.2057, 0.6843, 0.2179], ["Ge", 0.2544, 0.2075, 0.485], ["N", 0.9924, 0.0538, 0.1092], ["O", 0.5033, 0.3722, 0.0093], ["Ge", 0.6442, 0.6569, 0.0985], ["N", 0.3258, 0.7718, 0.7944], ["N", 0.6492, 0.9997, 0.6557], ["O", 0.0303, 0.7804, 0.5256], ["Ge", 0.1246, 0.7016, 0.097], ["Ge", 0.4316, 0.9259, 0.2934], ["Ge", 0.7899, 0.1063, 0.3319], ["Ge", 0.6874, 0.0531, 0.7991], ["O", 0.1593, 0.4278, 0.2845], ["O", 0.1084, 0.214, 0.4662], ["O", 0.3243, 0.8516, 0.368], ["Ge", 0.2247, 0.5593, 0.2989], ["O", 0.0949, 0.8493, 0.1079], ["Ge", 0.225, 0.3014, 0.2405], ["Ge", 0.5317, 0.6135, 0.5553], ["O", 0.2704, 0.067, 0.5314], ["O", 0.0281, 0.0135, 0.5801], ["O", 0.9612, 0.8842, 0.9234], ["O", 0.1398, 0.9687, 0.2867], ["O", 0.7293, 0.9425, 0.8887], ["O", 0.3647, 0.5213, 0.3184], ["O", 0.5628, 0.0939, 0.8704], ["O", 0.1522, 0.6147, 0.6619], ["Ge", 0.9937, 0.1297, 0.5012], ["Ge", 0.8074, 0.2208, 0.6849], ["O", 0.7364, 0.1469, 0.2136], ["O", 0.5459, 0.4621, 0.5353], ["N", 0.9392, 0.0925, 0.3618], ["O", 0.9777, 0.5383, 0.5158], ["O", 0.3705, 0.1664, 0.9833], ["Sc", 0.2239, 0.9844, 0.1155], ["O", 0.9464, 0.3231, 0.0889], ["Ge", 0.5025, 0.5535, 0.2868], ["Ge", 0.2605, 0.9165, 0.8254], ["O", 0.848, 0.8655, 0.1399], ["O", 0.4106, 0.6635, 0.4835], ["Sc", 0.8418, 0.47, 0.564], ["O", 0.8413, 0.3651, 0.7042], ["O", 0.2367, 0.7967, 0.5598], ["O", 0.9855, 0.6634, 0.8148], ["O", 0.4725, 0.0485, 0.3611], ["Ge", 0.7657, 0.4651, 0.7911], ["O", 0.2328, 0.9533, 0.9603], ["N", 0.5642, 0.7977, 0.7878], ["Ge", 0.3784, 0.0285, 0.6221], ["N", 0.4472, 0.8992, 0.5798], ["Ge", 0.6177, 0.3797, 0.4221], ["O", 0.8444, 0.4439, 0.9129], ["O", 0.5472, 0.8368, 0.311], ["O", 0.477, 0.1361, 0.6008], ["O", 0.4309, 0.2705, 0.7806], ["O", 0.5981, 0.6199, 0.3837], ["Ge", 0.9029, 0.7845, 0.8333], ["Ge", 0.0524, 0.5984, 0.926], ["Ge", 0.367, 0.8007, 0.4995], ["Ge", 0.0462, 0.0768, 0.2553], ["O", 0.6664, 0.5449, 0.0087], ["Ge", 0.0247, 0.198, 0.0664], ["O", 0.0717, 0.4561, 0.9085], ["O", 0.3144, 0.3057, 0.5718], ["O", 0.4614, 0.5951, 0.9121], ["O", 0.4896, 0.2065, 0.1824], ["O", 0.7564, 0.6575, 0.1925], ["Sc", 0.1286, 0.798, 0.3383], ["Ge", 0.025, 0.8825, 0.6398], ["O", 0.3715, 0.9471, 0.1656], ["N", 0.1333, 0.8626, 0.7459], ["Ge", 0.4272, 0.1421, 0.8479], ["N", 0.1324, 0.1896, 0.1834], ["O", 0.772, 0.5634, 0.6852]]}, "structure_after_r2scan": {"lattice_angstrom": [[11.984, 0.071, -0.1], [0.071, 11.45, 0.017], [-0.1, 0.017, 12.236]], "sites_fractional": [["O", 0.1643, 0.632, 0.4209], ["O", 0.9723, 0.7558, 0.2926], ["O", 0.8958, 0.8617, 0.7025], ["Ge", 0.4668, 0.1859, 0.3273], ["O", 0.6351, 0.4237, 0.818], ["Ge", 0.4269, 0.2651, 0.078], ["Ge", 0.076, 0.6294, 0.5366], ["O", 0.7628, 0.8167, 0.3599], ["Sc", 0.4444, 0.3424, 0.6465], ["O", 0.7835, 0.7203, 0.8709], ["O", 0.5141, 0.6167, 0.1614], ["O", 0.1863, 0.6696, 0.97], ["N", 0.6227, 0.7449, 0.5497], ["N", 0.3193, 0.2341, 0.3454], ["O", 0.7582, 0.41, 0.4359], ["Ge", 0.9655, 0.3725, 0.9386], ["Ge", 0.2149, 0.7416, 0.6937], ["Ge", 0.6246, 0.1274, 0.5513], ["O", 0.7418, 0.0588, 0.4783], ["Ge", 0.4547, 0.6799, 0.7959], ["O", 0.9965, 0.6376, 0.0521], ["Ge", 0.5809, 0.862, 0.6477], ["Ge", 0.6336, 0.7646, 0.4006], ["Ge", 0.663, 0.8066, 0.8951], ["O", 0.6112, 0.7747, 0.0241], ["N", 0.818, 0.128, 0.8008], ["O", 0.0267, 0.2279, 0.9219], ["O", 0.4735, 0.5786, 0.6866], ["Ge", 0.9517, 0.9177, 0.0616], ["O", 0.5575, 0.4088, 0.2964], ["N", 0.5757, 0.2234, 0.4276], ["O", 0.3129, 0.3455, 0.1275], ["Ge", 0.5647, 0.4709, 0.9356], ["O", 0.9114, 0.239, 0.5673], ["N", 0.3496, 0.0396, 0.7721], ["O", 0.6896, 0.2478, 0.6191], ["Ge", 0.8374, 0.766, 0.2438], ["N", 0.1968, 0.6908, 0.2223], ["Ge", 0.2569, 0.2194, 0.4808], ["N", 0.9755, 0.0624, 0.1144], ["O", 0.518, 0.3569, 0.0134], ["Ge", 0.6426, 0.6497, 0.1008], ["N", 0.3257, 0.7653, 0.7904], ["N", 0.6409, 0.0046, 0.6618], ["O", 0.0264, 0.7797, 0.5313], ["Ge", 0.1238, 0.7041, 0.098], ["Ge", 0.4217, 0.9173, 0.2917], ["Ge", 0.7843, 0.0789, 0.3448], ["Ge", 0.6861, 0.0586, 0.8], ["O", 0.1591, 0.4266, 0.2787], ["O", 0.112, 0.2216, 0.4505], ["O", 0.3172, 0.8479, 0.3709], ["Ge", 0.2224, 0.5619, 0.3014], ["O", 0.0878, 0.857, 0.1006], ["Ge", 0.2312, 0.2988, 0.237], ["Ge", 0.5344, 0.6086, 0.5551], ["O", 0.274, 0.0786, 0.5386], ["O", 0.0268, 0.0246, 0.5771], ["O", 0.952, 0.8985, 0.9222], ["O", 0.1346, 0.97, 0.2851], ["O", 0.7146, 0.9454, 0.8949], ["O", 0.3632, 0.5261, 0.3207], ["O", 0.5692, 0.1266, 0.8622], ["O", 0.156, 0.6077, 0.658], ["Ge", 0.9957, 0.1431, 0.4932], ["Ge", 0.8222, 0.2152, 0.6862], ["O", 0.7184, 0.0696, 0.2278], ["O", 0.5459, 0.4525, 0.5329], ["N", 0.936, 0.1031, 0.3601], ["O", 0.9796, 0.5257, 0.5174], ["O", 0.375, 0.1605, 0.9863], ["Sc", 0.2178, 0.9877, 0.1083], ["O", 0.9511, 0.34, 0.0811], ["Ge", 0.5005, 0.5492, 0.2863], ["Ge", 0.2625, 0.9197, 0.8237], ["O", 0.8398, 0.8544, 0.1262], ["O", 0.408, 0.6614, 0.4943], ["Sc", 0.8525, 0.4403, 0.5633], ["O", 0.8618, 0.3598, 0.723], ["O", 0.2335, 0.8018, 0.5603], ["O", 0.9952, 0.674, 0.813], ["O", 0.4659, 0.0371, 0.3661], ["Ge", 0.7719, 0.4675, 0.786], ["O", 0.2331, 0.9563, 0.9559], ["N", 0.5647, 0.7878, 0.7828], ["Ge", 0.3852, 0.0429, 0.6275], ["N", 0.4465, 0.9054, 0.5813], ["Ge", 0.6217, 0.3727, 0.4243], ["O", 0.8531, 0.467, 0.9075], ["O", 0.5364, 0.8216, 0.3046], ["O", 0.4791, 0.1613, 0.6104], ["O", 0.4095, 0.292, 0.7914], ["O", 0.5938, 0.6137, 0.3855], ["Ge", 0.9031, 0.7935, 0.8305], ["Ge", 0.0602, 0.6044, 0.9233], ["Ge", 0.3631, 0.8054, 0.5029], ["Ge", 0.0396, 0.082, 0.254], ["O", 0.6712, 0.5348, 0.0135], ["Ge", 0.0222, 0.2043, 0.0658], ["O", 0.0803, 0.4566, 0.9007], ["O", 0.3052, 0.3277, 0.5667], ["O", 0.4655, 0.5824, 0.9072], ["O", 0.4916, 0.191, 0.1867], ["O", 0.7494, 0.6526, 0.2], ["Sc", 0.1216, 0.8019, 0.3436], ["Ge", 0.0241, 0.8896, 0.6401], ["O", 0.3604, 0.9427, 0.167], ["N", 0.1354, 0.8682, 0.7428], ["Ge", 0.426, 0.1542, 0.8507], ["N", 0.1343, 0.188, 0.178], ["O", 0.7674, 0.5496, 0.6676]]}, "run_times": ["r²SCAN and HSE06 on the channel's crystal in our DFT code (8 atoms): 8 s on 16 vCPUs (Intel Xeon).", "melt, quench and vibrations of the glass with PET-MAD, 6 runs (111 atoms): 2,089 to 2,262 s each on 4 vCPUs (AMD EPYC).", "r²SCAN relaxation of the glass in our DFT code, 6 runs (111 atoms): 370 to 761 s each on 16 vCPUs (AMD EPYC, Intel Xeon).", "levels of the glass in our DFT code, once with HSE06 and twice with dielectric-dependent PBE0, 6 runs (111 atoms): 310 to 1,553 s each on 16 vCPUs (AMD EPYC, Intel Xeon).", "melt and quench of the insulator on the channel with PET-MAD, 10 runs (290 atoms): 1,181 to 2,045 s each on 16 vCPUs (AMD EPYC).", "r²SCAN relaxation of the stack in our DFT code, 10 runs (386 atoms): 203 to 824 s each on 16 vCPUs (AMD EPYC, Intel Xeon)."]}